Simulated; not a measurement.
{"formula": "ZrTa2Ru", "space_group": "Immm", "property": "relaxed structure and formation energy", "method": {"name": "r²SCAN", "program": "dft", "known_error": "On alloys and other crystals with few anions or none in our tests, it missed measured formation enthalpies by 0.05 eV per atom and volumes by 1.5% on average. Its competing phases and elements may have used any of our builds. Put on one zero, their energies agreed within 0.13 meV per atom in nine of ten, but about one magnetic run in fifty ended in another state."}, "notes": ["A learned potential took the relaxation's first steps, and DFT finished it. No distortion of lower symmetry was looked for, except any that an order of spins or orbitals brings, so the crystal may be unstable against one.", "The values with spin–orbit coupling rest on a further run, with no atom moved. All the others leave it out.", "The hull is built from a list of measured and predicted phases of these elements, in the same method. Most of those were relaxed by a learned potential and then loosely by DFT, which in a few left the potential's cell as it was.", "In our tests the cohesive energies of 22 transition metals missed by 0.4 eV per atom on average, and a compound carries its elements' errors in proportion.", "The states at the Fermi level are averaged over about 0.1 eV.", "The formation energy is relative to ω-Zr (lower in r²SCAN than its usual form), bcc Ta and hcp Ru.", "Our list of phases has no other structure of this formula, so none was compared."], "structure": {"cell": {"a": 3.244, "b": 4.536, "c": 9.638}, "sites": [["Zr", "2a", 0, 0, 0], ["Ta", "4j", 0.5, 0, 0.2622], ["Ru", "2c", 0.5, 0.5, 0]], "relaxed_in": "r²SCAN", "before_relaxation": {"source": "a calculated one from the Alexandria database", "space_group": "Immm", "cell": {"a": 3.259, "b": 4.58, "c": 9.626}, "sites": [["Zr", "2a", 0, 0, 0], ["Ta", "4j", 0.5, 0, 0.2619], ["Ru", "2c", 0.5, 0.5, 0]]}}, "values": {"formation_energy_eV_per_atom": -0.299, "energy_above_hull_meV_per_atom": 68, "cohesive_energy_eV_per_atom": 7.27, "band_gap_eV": 0.0, "states_at_fermi_level_per_eV_per_atom": 0.48, "unenhanced_sommerfeld_coefficient_mJ_per_K2_per_mol_of_atoms": 1.12, "density_g_per_cm3": 12.98, "volume_Å3_per_atom": 17.73, "magnetic_order": "none", "formation_energy_with_spin_orbit_eV_per_atom": -0.302, "band_gap_with_spin_orbit_eV": 0.0, "states_at_fermi_level_with_spin_orbit_per_eV_per_atom": 0.49, "dimensions_of_bonding": 3, "is_polar": false, "nearest_neighbours_Å": {"Zr–Ru": 2.79, "Ta–Ta": 2.8}, "neighbours": {"Zr": "4 Ru at 2.79 Å, 8 Ta (4 at 3.00 and 4 at 3.22 Å) and 2 Zr at 3.24 Å", "Ta": "6 Ta (4 at 2.80 and 2 at 3.24 Å), 4 Ru (2 at 2.81 and 2 at 3.40 Å) and 4 Zr (2 at 3.00 and 2 at 3.22 Å)", "Ru": "4 Zr at 2.79 Å, 8 Ta (4 at 2.81 and 4 at 3.40 Å) and 2 Ru at 3.24 Å"}, "lowest_mixture_of_other_formulas": [{"formula": "Ta5Ru", "space_group": "C2/m", "share_of_atoms": 0.375, "formation_energy_eV_per_atom": -0.229, "structure_is_from": "Alexandria"}, {"formula": "Zr2Ta3Ru", "space_group": "P6_3/mmc", "share_of_atoms": 0.375, "formation_energy_eV_per_atom": -0.27, "structure_is_by_analogy": true}, {"formula": "ZrRu", "space_group": "Pm-3m", "share_of_atoms": 0.25, "formation_energy_eV_per_atom": -0.72, "structure_is_from": "the Materials Project"}], "energy_above_that_mixture_meV_per_atom": 68}, "notes_on_the_results": {"notes": ["No lower state came from starting with parallel spins."]}, "run_times": {"relaxation_and_ground_state": ["The learned potential PET-MAD, first guess at the structure, which DFT may not use (4 atoms): 10 s on 4 vCPUs (AMD EPYC).", "r²SCAN single point, 4 runs (4 atoms): from 6 s (480 k-points, light settings) to 10 s (480 k-points, spin-polarised, light settings) on 4 vCPUs (AMD EPYC), summing to 33 s.", "r²SCAN relaxation (4 atoms, 540 k-points, 7 steps): 16 s on 4 vCPUs (AMD EPYC).", "r²SCAN relaxation (4 atoms, 3,000 k-points, 7 steps): 25 s on 16 vCPUs (AMD EPYC).", "r²SCAN single point with band energies (4 atoms, 576 k-points, bands at 478 k-points): 13 s on 4 vCPUs (AMD EPYC).", "r²SCAN single point with density of states (4 atoms, 1,944 k-points): 22 s on 4 vCPUs (AMD EPYC).", "r²SCAN+SOC single point with density of states (4 atoms, 1,944 k-points): 19 s on 16 vCPUs (AMD EPYC).", "Together these used 18 vCPU-minutes."]}}